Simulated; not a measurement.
{"formula": "Sc2NiAs", "space_group": "Amm2", "property": "Bader charges", "method": {"name": "r²SCAN, with Bader's analysis of the density", "program": "our DFT code", "known_error": "In our tests on over 100 crystals, our DFT code's and VASP's mean charges of an element differed by 0.01 e in the median, and by about 0.3 e at most, in perchlorates, where our DFT code's match a calculation with all the electrons."}, "notes": ["A Bader charge is not an oxidation state: in a salt it's usually smaller, and in an alloy it also counts how the atoms share the space.", "Our own script averages the atoms' charges, and gives any maximum of the density on a bond between two like atoms of a non-metal or metalloid to those atoms.", "Electrons between the atoms, as in an electride, count as an atom's unless the density has a maximum there."], "structure": {"cell": {"a": 3.835, "b": 3.705, "c": 9.939}, "sites": [["Sc", "2a", 0, 0, 0], ["Sc", "2b", 0.5, 0, 0.2857], ["Ni", "2a", 0, 0, 0.7297], ["As", "2b", 0.5, 0, 0.5705]], "relaxed_in": "r²SCAN", "starting_structure": "a calculated one from the Alexandria database"}, "values": {"mean_charges_e": {"Sc": 1.55, "Ni": -1.43, "As": -1.67}, "mean_basin_volumes_Å3": {"Sc": 11.5, "Ni": 22.2, "As": 25.4}}, "ground_state": {"method": "r²SCAN", "program": "our DFT code", "energy_above_hull_meV_per_atom": 36, "magnetic_order": "none"}, "run_times": {"this_property": ["Our DFT code, r²SCAN single point with Bader charges (4 atoms, 3,240 k-points): 53 s on 4 vCPUs (AMD EPYC)."]}}